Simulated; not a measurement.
{"series": "Non-metal atoms through monolayer 1H-MoS₂ with O in place of one S of the upper face", "what_changes": "the atom", "about": "These values are gathered from the members' own records, and the series may have further members that aren't given here. A pair of members is compared in the methods that have both. The methods disagree on it if two put it in opposite orders, each by more than any stated margin, and it's otherwise too close to tell if one is within that margin. Signs are counted likewise. A percentage is null where the mean size is within the margin. Agreement between methods doesn't show that they're right.", "quantities": [{"quantity": "the barrier for one neutral atom to pass through, from where it lands on the upper face (0 where it falls into the opening; a low one can hide a deep trap, as it leaves out the energy to get away), in eV", "methods_and_checks": ["Plane-wave PAW DFT in VASP 6.6.1, on a neutral, free-standing sheet. r²SCAN+rVV10 (in TaS₂ and NbS₂, rev-vdW-DF2) relaxed the minima and paths, which the learned potential PET-MAD-S 1.6 proposed, and the other functionals are single points at its structures. Energies are static, with no zero-point terms. This kind missed its only measured barrier: r²SCAN+rVV10 gives 4.2 eV for H through flat graphene, four times the 1.0 eV that one lab infers for it (Sun et al., arXiv:1912.09220), perhaps of another process. H's binding to graphene is within 3% of a value inferred from its lifetime on graphite, and Si's bond in graphene's vacancy within 4% of its imaged length. Six of seven observed sites or moments are right. The exception is H on h-BN, which is seen on B in a thin film, and here rests unbonded. Nothing is checked for the chalcogenides, or for a barrier at a defect. The search can miss a lower path or minimum. Two random cases that were searched again, harder and from another seed, gave the same within 1 meV, which is too few to say how often. The cell's size is still untested for atoms. The other functionals are at the main one's lattice constant, so part of their spread is strain. In graphene and h-BN, RPBE gains about 0.8 eV for each Å by which the sheet's bonds lengthen in all, which can be most of a low barrier, and rev-vdW-DF2 a third of that. "], "members": [{"member": "H", "note": "In r²SCAN+rVV10 the top lies 0.2 eV over the free atom, so a landed atom leaves the sheet more easily than it passes, unless leaving has as high a barrier, which wasn't calculated.", "r²SCAN+rVV10": 1.55, "HSE06+D3(BJ)": 1.67, "rev-vdW-DF2": 1.38, "RPBE+D3(0)": 1.38}, {"member": "B", "note": "A trap lies on the path, out of which the atom has to climb about 3.0 eV in r²SCAN+rVV10, more than the barrier from above. In r²SCAN+rVV10 the top lies 1.6 eV under the free atom, so the barrier and any rate are only those of moving between two bound sites, and not of getting free.", "r²SCAN+rVV10": 1.37, "HSE06+D3(BJ)": 1.15, "rev-vdW-DF2": 1.3, "RPBE+D3(0)": 1.44}, {"member": "C", "note": "A trap lies on the path, out of which the atom has to climb about 3.0 eV in r²SCAN+rVV10, more than the barrier from above. In r²SCAN+rVV10 the top lies 1.4 eV under the free atom, so the barrier and any rate are only those of moving between two bound sites, and not of getting free. Another proposed path gave no reliable top, and could be lower.", "r²SCAN+rVV10": 0.76, "HSE06+D3(BJ)": 0.39, "rev-vdW-DF2": 0.79, "RPBE+D3(0)": 1.01}, {"member": "N", "note": "In r²SCAN+rVV10 the top lies 0.4 eV over the free atom, so a landed atom leaves the sheet more easily than it passes, unless leaving has as high a barrier, which wasn't calculated.", "r²SCAN+rVV10": 1.58, "HSE06+D3(BJ)": 1.45, "rev-vdW-DF2": 1.41, "RPBE+D3(0)": 1.87}, {"member": "O", "note": "In r²SCAN+rVV10 the top lies 0.2 eV over the free atom, so a landed atom leaves the sheet more easily than it passes, unless leaving has as high a barrier, which wasn't calculated. The guest is one of the sheet's own elements, so it can fill an empty site, or change places with one of the sheet's atoms. Only its own passage was searched, and such an exchange may be far easier, so no rate is given.", "r²SCAN+rVV10": 3.55, "HSE06+D3(BJ)": 3.95, "rev-vdW-DF2": 3.22, "RPBE+D3(0)": 3.73}, {"member": "F", "note": "In r²SCAN+rVV10 the top lies 1.7 eV over the free atom, so a landed atom leaves the sheet more easily than it passes, unless leaving has as high a barrier, which wasn't calculated.", "r²SCAN+rVV10": 3.12, "HSE06+D3(BJ)": 3.29, "rev-vdW-DF2": 3.03, "RPBE+D3(0)": 3.45}, {"member": "P", "note": "A trap lies on the path, out of which the atom has to climb about 4.7 eV in r²SCAN+rVV10, more than the barrier from above. In r²SCAN+rVV10 the top lies 2.6 eV over the free atom, so a landed atom leaves the sheet more easily than it passes, unless leaving has as high a barrier, which wasn't calculated.", "r²SCAN+rVV10": 3.49, "HSE06+D3(BJ)": 3.45, "rev-vdW-DF2": 3.46, "RPBE+D3(0)": 3.4}, {"member": "S", "note": "In r²SCAN+rVV10 the top lies 3.3 eV over the free atom, so a landed atom leaves the sheet more easily than it passes, unless leaving has as high a barrier, which wasn't calculated. The guest is one of the sheet's own elements, so it can fill an empty site, or change places with one of the sheet's atoms. Only its own passage was searched, and such an exchange may be far easier, so no rate is given. At the top of the path the guest has pulled one of the sheet's atoms from its place.", "r²SCAN+rVV10": 5.28, "HSE06+D3(BJ)": 5.26, "rev-vdW-DF2": 5.01, "RPBE+D3(0)": 5.09}, {"member": "Cl", "note": "In r²SCAN+rVV10 the top lies 6.4 eV over the free atom, so a landed atom leaves the sheet more easily than it passes, unless leaving has as high a barrier, which wasn't calculated.", "r²SCAN+rVV10": 7.26, "HSE06+D3(BJ)": 6.79, "rev-vdW-DF2": 6.95, "RPBE+D3(0)": 7.46}, {"member": "Se", "note": "In r²SCAN+rVV10 the top lies 5.8 eV over the free atom, so a landed atom leaves the sheet more easily than it passes, unless leaving has as high a barrier, which wasn't calculated.", "r²SCAN+rVV10": 7.28, "HSE06+D3(BJ)": 6.45, "rev-vdW-DF2": 6.84, "RPBE+D3(0)": 7.43}, {"member": "Br", "note": "In r²SCAN+rVV10 the top lies 7.9 eV over the free atom, so a landed atom leaves the sheet more easily than it passes, unless leaving has as high a barrier, which wasn't calculated.", "r²SCAN+rVV10": 8.46, "HSE06+D3(BJ)": 7.8, "rev-vdW-DF2": 8.0, "RPBE+D3(0)": 8.61}], "agreement": {"margin": 0.1, "all methods": {"on_each_member's_sign": {"agree": 11, "disagree": 0}, "on_each_pair's_order": {"agree": 50, "disagree": 2, "too_close_to_tell": 3}}, "HSE06+D3(BJ) against r²SCAN+rVV10": {"on_each_member's_sign": {"agree": 11, "disagree": 0}, "on_each_pair's_order": {"agree": 52, "disagree": 0, "too_close_to_tell": 3}, "mean_difference": -0.186, "mean_absolute_difference_as_percent_of_the_mean_size": 7.8, "mean_absolute_difference_in_changes_between_members_as_percent_of_their_mean_size": 13.9}, "rev-vdW-DF2 against r²SCAN+rVV10": {"on_each_member's_sign": {"agree": 11, "disagree": 0}, "on_each_pair's_order": {"agree": 51, "disagree": 0, "too_close_to_tell": 4}, "mean_difference": -0.21, "mean_absolute_difference_as_percent_of_the_mean_size": 5.4, "mean_absolute_difference_in_changes_between_members_as_percent_of_their_mean_size": 6.2}, "RPBE+D3(0) against r²SCAN+rVV10": {"on_each_member's_sign": {"agree": 11, "disagree": 0}, "on_each_pair's_order": {"agree": 50, "disagree": 0, "too_close_to_tell": 5}, "mean_difference": 0.106, "mean_absolute_difference_as_percent_of_the_mean_size": 4.7, "mean_absolute_difference_in_changes_between_members_as_percent_of_their_mean_size": 6.6}}}, {"quantity": "the atom's binding energy in the deepest minimum that was found at the opening with the sheet's atoms in their places, from the free atom (positive where it binds), in eV", "methods_and_checks": ["Plane-wave PAW DFT in VASP 6.6.1, on a neutral, free-standing sheet. r²SCAN+rVV10 (in TaS₂ and NbS₂, rev-vdW-DF2) relaxed the minima and paths, which the learned potential PET-MAD-S 1.6 proposed, and the other functionals are single points at its structures. Energies are static, with no zero-point terms. This kind missed its only measured barrier: r²SCAN+rVV10 gives 4.2 eV for H through flat graphene, four times the 1.0 eV that one lab infers for it (Sun et al., arXiv:1912.09220), perhaps of another process. H's binding to graphene is within 3% of a value inferred from its lifetime on graphite, and Si's bond in graphene's vacancy within 4% of its imaged length. Six of seven observed sites or moments are right. The exception is H on h-BN, which is seen on B in a thin film, and here rests unbonded. Nothing is checked for the chalcogenides, or for a barrier at a defect. The search can miss a lower path or minimum. Two random cases that were searched again, harder and from another seed, gave the same within 1 meV, which is too few to say how often. The cell's size is still untested for atoms. The other functionals are at the main one's lattice constant, so part of their spread is strain. In graphene and h-BN, RPBE gains about 0.8 eV for each Å by which the sheet's bonds lengthen in all, which can be most of a low barrier, and rev-vdW-DF2 a third of that. "], "members": [{"member": "H", "r²SCAN+rVV10": 1.35, "HSE06+D3(BJ)": 1.52, "rev-vdW-DF2": 1.29, "RPBE+D3(0)": 1.14}, {"member": "B", "note": "In r²SCAN+rVV10 a minimum with an atom of the sheet out of its place lies 1.49 eV deeper.", "r²SCAN+rVV10": 3.08, "HSE06+D3(BJ)": 3.34, "rev-vdW-DF2": 2.91, "RPBE+D3(0)": 2.98}, {"member": "C", "note": "In r²SCAN+rVV10 a minimum with an atom of the sheet out of its place lies 2.59 eV deeper. Another proposed path gave no reliable top, and could be lower.", "r²SCAN+rVV10": 2.57, "HSE06+D3(BJ)": 2.85, "rev-vdW-DF2": 2.55, "RPBE+D3(0)": 2.43}, {"member": "N", "r²SCAN+rVV10": 1.26, "HSE06+D3(BJ)": 1.19, "rev-vdW-DF2": 1.73, "RPBE+D3(0)": 1.39}, {"member": "O", "r²SCAN+rVV10": 3.4, "HSE06+D3(BJ)": 3.22, "rev-vdW-DF2": 3.64, "RPBE+D3(0)": 3.42}, {"member": "F", "r²SCAN+rVV10": 1.39, "HSE06+D3(BJ)": 1.14, "rev-vdW-DF2": 1.72, "RPBE+D3(0)": 1.43}, {"member": "P", "note": "In r²SCAN+rVV10 a minimum with an atom of the sheet out of its place lies 1.76 eV deeper.", "r²SCAN+rVV10": 0.89, "HSE06+D3(BJ)": 1.38, "rev-vdW-DF2": 1.13, "RPBE+D3(0)": 0.81}, {"member": "S", "note": "In r²SCAN+rVV10 a minimum with an atom of the sheet out of its place lies 0.34 eV deeper. At the top of the path the guest has pulled one of the sheet's atoms from its place.", "r²SCAN+rVV10": 1.99, "HSE06+D3(BJ)": 2.06, "rev-vdW-DF2": 2.11, "RPBE+D3(0)": 2.01}, {"member": "Cl", "r²SCAN+rVV10": 0.83, "HSE06+D3(BJ)": 0.79, "rev-vdW-DF2": 0.99, "RPBE+D3(0)": 0.86}, {"member": "Se", "r²SCAN+rVV10": 1.49, "HSE06+D3(BJ)": 1.58, "rev-vdW-DF2": 1.62, "RPBE+D3(0)": 1.49}, {"member": "Br", "r²SCAN+rVV10": 0.71, "HSE06+D3(BJ)": 0.73, "rev-vdW-DF2": 0.83, "RPBE+D3(0)": 0.72}], "agreement": {"margin": 0.1, "all methods": {"on_each_member's_sign": {"agree": 11, "disagree": 0}, "on_each_pair's_order": {"agree": 43, "disagree": 6, "too_close_to_tell": 6}}, "HSE06+D3(BJ) against r²SCAN+rVV10": {"on_each_member's_sign": {"agree": 11, "disagree": 0}, "on_each_pair's_order": {"agree": 45, "disagree": 3, "too_close_to_tell": 7}, "mean_difference": 0.0764, "mean_absolute_difference_as_percent_of_the_mean_size": 10.1, "mean_absolute_difference_in_changes_between_members_as_percent_of_their_mean_size": 24.1}, "rev-vdW-DF2 against r²SCAN+rVV10": {"on_each_member's_sign": {"agree": 11, "disagree": 0}, "on_each_pair's_order": {"agree": 49, "disagree": 1, "too_close_to_tell": 5}, "mean_difference": 0.142, "mean_absolute_difference_as_percent_of_the_mean_size": 10.9, "mean_absolute_difference_in_changes_between_members_as_percent_of_their_mean_size": 20.0}, "RPBE+D3(0) against r²SCAN+rVV10": {"on_each_member's_sign": {"agree": 11, "disagree": 0}, "on_each_pair's_order": {"agree": 48, "disagree": 0, "too_close_to_tell": 7}, "mean_difference": -0.0255, "mean_absolute_difference_as_percent_of_the_mean_size": 4.1, "mean_absolute_difference_in_changes_between_members_as_percent_of_their_mean_size": 10.4}}}]}